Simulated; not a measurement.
{"formula": "Sr2YbSbO6", "space_group": "P2_1/c", "property": "relaxed structure and formation energy", "method": {"name": "r²SCAN", "program": "dft", "known_error": "On oxides and halides in our tests, it missed measured formation enthalpies by 0.07 eV per atom and volumes by 1% on average."}, "notes": ["A learned potential took the relaxation's first steps, and DFT finished it. No distortion of lower symmetry was looked for, except any that an order of spins or orbitals brings, so the crystal may be unstable against one.", "The values with spin–orbit coupling rest on a further run, with no atom moved and the spins started along c. All the others leave it out.", "The hull is built from a list of measured and predicted phases of these elements, in the same method. Most of those were relaxed by a learned potential and then loosely by DFT, which in a few left the potential's cell as it was.", "A label such as O1 counts that element's sites, in the structure's order.", "The formation energy is relative to fcc Sr (ferromagnetic in r²SCAN, unlike the real metal; the moments lower that metal by about 8 meV per Sr atom), fcc Yb, rhombohedral Sb and O₂ molecules.", "r²SCAN binds trivalent Yb too weakly, by about 0.6 eV for each Yb atom beyond its usual error, and divalent YbCl₂ by 0.4, in our tests against measurement. It also puts Yb's filled 4f levels too high, which narrows the gap of a compound of divalent Yb or closes it.", "Beside the open 4f shell of trivalent Ce, Eu or Yb, the gap in r²SCAN usually opens at the 4f levels, and was 4 to 8 times too narrow in our tests on five oxides.", "With spin–orbit coupling a gap in r²SCAN is usually too narrow, so it needn't be nearer the real one than the gap without.", "r²SCAN can choose the wrong magnetic order, or give one to a crystal that really has none."], "caution": "Some of these results are doubtful; see the notes after them.", "values": {"formation_energy_eV_per_atom": -2.845, "energy_above_hull_meV_per_atom": 0, "cohesive_energy_eV_per_atom": 5.37, "band_gap_eV": 0.91, "gap_is_direct": false, "least_direct_gap_eV": 0.97, "density_g_per_cm3": 6.81, "volume_Å3_per_atom": 13.8, "magnetic_order": "ferromagnetic", "kind_of_order_is_decided_in_this_method": false, "net_moment_μB_per_formula_unit": 1.0, "formation_energy_with_spin_orbit_eV_per_atom": -2.853, "band_gap_with_spin_orbit_eV": 0.75, "dimensions_of_bonding": 3, "is_polar": false, "nearest_neighbours_Å": {"Sb–O": 1.99, "Yb–O": 2.19, "Sr–O": 2.54}, "neighbours": {"Sr": "10 O at 2.54 to 3.29 Å [2 more O at 3.40 to 3.44 Å]", "Yb": "6 O (2 at 2.19 and 4 at 2.20 Å) [YbO₆ octahedron]", "Sb": "6 O at 1.99 Å [SbO₆ octahedron]", "O1": "1 Sb at 1.99 Å, 1 Yb at 2.20 Å and 4 Sr (2 at 2.54 to 2.67 and 2 at 3.22 to 3.29 Å)", "O2": "1 Sb at 1.99 Å, 1 Yb at 2.19 Å and 3 Sr (1 at 2.57, 1 at 2.79 and 1 at 2.91 Å)", "O3": "1 Sb at 1.99 Å, 1 Yb at 2.20 Å and 3 Sr (1 at 2.55, 1 at 2.79 and 1 at 2.90 Å)"}, "shortest_distances_of_other_pairs_Å": {"Sr–Sb": 3.42, "Sr–Yb": 3.42}, "lowest_mixture_of_other_formulas": [{"formula": "Sr6Sb2O11", "space_group": "P1", "share_of_atoms": 0.475, "formation_energy_eV_per_atom": -2.655, "structure_is_by_analogy": true}, {"formula": "Sr2Sb2O7", "space_group": "Imma", "share_of_atoms": 0.275, "formation_energy_eV_per_atom": -2.335, "structure_is_from": "the Materials Project"}, {"formula": "Yb2O3", "space_group": "Ia-3", "share_of_atoms": 0.25, "formation_energy_eV_per_atom": -3.469, "structure_is_from": "the Materials Project"}], "energy_above_that_mixture_meV_per_atom": -75}, "structure": {"cell": {"a": 5.793, "b": 5.814, "c": 10.016, "beta": 125.12}, "sites": [["Sr", "4e", 0.2572, 0.0294, 0.7505], ["Yb", "2a", 0, 0, 0], ["Sb", "2d", 0.5, 0, 0.5], ["O", "4e", 0.1911, 0.0179, 0.2631], ["O", "4e", 0.2668, 0.7055, 0.0365], ["O", "4e", 0.3372, 0.2285, 0.0396]], "relaxed_in": "r²SCAN", "before_relaxation": {"source": "a calculated one from the Materials Project", "space_group": "P2_1/c", "cell": {"a": 5.886, "b": 5.937, "c": 10.195, "beta": 125.18}, "sites": [["Sr", "4e", 0.2576, 0.0367, 0.7499], ["Yb", "2a", 0, 0, 0], ["Sb", "2d", 0.5, 0, 0.5], ["O", "4e", 0.186, 0.0241, 0.2663], ["O", "4e", 0.2696, 0.6983, 0.0405], ["O", "4e", 0.3495, 0.2286, 0.044]]}}, "notes_on_the_results": {"notes": ["Through its 10 O, Sr shares faces with 2 Sr, 2 Yb and 2 Sb, edges with 4 Sr, 2 Yb and 2 Sb, and corners with 8 Sr. Through its 6 O, Yb shares faces with 4 Sr, edges with 4 Sr, and corners with 6 Sb. Through its 6 O, Sb shares faces with 4 Sr, edges with 4 Sr, and corners with 6 Yb.", "Learned potentials relaxed some other structures of this formula and put them higher, and DFT didn't calculate them, so one may still be lower. The nearest is in space group Fm-3m, and is estimated to lie about 40 meV per atom higher.", "The relaxed crystal is itself among the listed phases, one from the Materials Project, and the Materials Project or the COD lists a sample in its space group.", "The magnetic order is undecided, since the lowest states are too close to rank with confidence.", "The band gap is indirect, from the zone-boundary point k = (0.5, 0, 0) to a point near k = (0.48, 0.4, 0.02). Both edges of the gap belong to the minority spin. The least direct gap within one spin lies at the zone-boundary point k = (0.5, 0, 0). Here k is in the reciprocal axes of the conventional cell."]}, "run_times": {"relaxation_and_ground_state": ["r²SCAN single point, 2 runs (20 atoms): 21 s (72 k-points, light settings) and 2.1 min (36 k-points, spin-polarised) on 4 vCPUs (AMD EPYC).", "r²SCAN single point, 13 runs (spin-polarised): from 56 s (40 atoms, 32 k-points, light settings) to 19 min (40 atoms, 96 k-points) on 16 vCPUs (AMD EPYC), summing to 51 min.", "r²SCAN single point, 4 runs (spin-polarised): from 10 min (80 atoms, 16 k-points, light settings) to 51 min (80 atoms, 48 k-points) on 32 vCPUs, summing to 1.8 h.", "r²SCAN relaxation, 2 runs (spin-polarised): 4.2 min (20 atoms, 72 k-points, 7 steps) and 13 min (40 atoms, 16 k-points, 6 steps) on 16 vCPUs (AMD EPYC).", "r²SCAN relaxation, 3 runs (spin-polarised): from 9.3 min (40 atoms, 96 k-points, 2 steps) to 2.4 h (80 atoms, 48 k-points, 5 steps) on 32 vCPUs, summing to 3.5 h.", "r²SCAN relaxation, with its SCF unconverged, 2 runs (spin-polarised): 3.3 min (40 atoms, 16 k-points) and 35 min (80 atoms, 48 k-points) on 16 vCPUs (AMD EPYC).", "r²SCAN single point, with its SCF unconverged, 2 runs (spin-polarised): 8.4 min (40 atoms, 96 k-points) and 29 min (80 atoms, 48 k-points) on 16 vCPUs (AMD EPYC).", "r²SCAN single point with band energies, 4 runs (20 atoms, spin-polarised): from 1.9 min (48 k-points, bands at 18 k-points) to 5.9 min (192 k-points, bands at 150 k-points) on 16 vCPUs (AMD EPYC), summing to 18 min.", "r²SCAN+SOC single point with band energies, 2 runs (20 atoms, 48 k-points): 11 min (bands at 18 k-points) and 23 min (with a search for the band edges over many further k-points) on 16 vCPUs (AMD EPYC).", "Together these used 221 vCPU-hours."]}}